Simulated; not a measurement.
{"formula": "Cs2(N3)Br", "space_group": "P4/mbm", "property": "electric field gradients and quadrupole couplings", "method": {"name": "r²SCAN+rVV10", "program": "dft", "known_error": "In our tests on 74 crystals, 83 quadrupole couplings of various elements lay typically 10% from the measured ones, and within 25% four times in five, though small ones can be far off."}, "notes": ["The gradients are for atoms at rest. Vzz is the tensor's principal value of largest size. A coupling is the size of eQVzz/h, for the isotope's tabulated quadrupole moment Q (Stone, IAEA, INDC(NDS)-0833, 2021). A site's number counts its element's sites in the structure's order.", "The remaining notes are on the crystal's structure and ground state.", "r²SCAN makes azides too stable beside N₂. So an azide can seem stable though the real one would release energy by giving off N₂.", "The gap in r²SCAN+rVV10 is typically 20 to 30% too narrow, by our tests."], "values": {"sites": {"Cs": {"Vzz_1e21_V_per_m2": -0.46, "asymmetry": 0.0, "isotope": "133Cs", "quadrupole_coupling_size_MHz": 0.038, "highest_NQR_line_MHz": 0.008}, "N1": {"Vzz_1e21_V_per_m2": -1.38, "asymmetry": 0.17, "isotope": "14N", "quadrupole_coupling_size_MHz": 0.684, "highest_NQR_line_MHz": 0.543}, "N2": {"Vzz_1e21_V_per_m2": 4.15, "asymmetry": 0.05, "isotope": "14N", "quadrupole_coupling_size_MHz": 2.05, "highest_NQR_line_MHz": 1.56}, "Br": {"Vzz_1e21_V_per_m2": 0.59, "asymmetry": 0.15, "Vzz_axis": "along c", "isotope": "79Br", "quadrupole_coupling_size_MHz": 4.44, "highest_NQR_line_MHz": 2.23}}}, "structure": {"cell": {"a": 6.266, "c": 8.15}, "sites": [["Cs", "4e", 0, 0, 0.2462], ["N", "2c", 0, 0.5, 0.5], ["N", "4h", 0.1329, 0.6329, 0.5], ["Br", "2d", 0, 0.5, 0]], "relaxed_in": "r²SCAN+rVV10", "starting_structure": "a calculated one from the Materials Cloud three-dimensional crystals database, as copied in the data set Massive Atomic Diversity"}, "ground_state": {"method": "r²SCAN+rVV10", "program": "dft", "energy_above_hull_meV_per_atom": 0, "magnetic_order": "none"}, "notes_on_the_results": {"notes": ["By Löwdin's projections, Br's p orbital along the axis of Vzz holds 1.81 electrons, and the two across it 1.80 each on average. These counts move charge from anions to cations, so they compare only between sites with like neighbours, and to about 0.03 electron. In our tests an imbalance of under 0.2 electron followed the gradient poorly."]}, "run_times": {"this_property": ["r²SCAN+rVV10 single point with electric field gradients (12 atoms, 108 k-points): 7 s on 4 vCPUs (AMD EPYC).", "r²SCAN+rVV10 single point (12 atoms, 108 k-points): 10 s on 4 vCPUs (AMD EPYC).", "Together these used 68 vCPU-seconds."]}}